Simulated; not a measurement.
{"formula": "Sr5Mn5O13", "space_group": "P4/m", "property": "band gap", "method": {"name": "HSE06, without phonons or spin–orbit coupling", "program": "dft", "known_error": "In our tests on 44 magnetic insulators of 3d metals, HSE06 missed the measured gap, mostly an edge of absorption, by 0.7 eV on average, and was usually too wide."}, "notes": ["Whether the gap is direct is judged in the zone of the magnetic cell, which is twice as large as the crystal's primitive cell and folds its bands.", "The remaining notes are on the crystal's structure and ground state.", "r²SCAN+U can choose the wrong magnetic order, or give one to a crystal that really has none."], "values": {"band_gap_eV": 2.02, "gap_type": "indirect, but nearly direct", "least_direct_gap_eV": 2.03, "sizes_of_the_largest_moments_within_atomic_spheres_μB": {"Mn": 3.2}}, "structure": {"cell": {"a": 8.622, "c": 3.812}, "sites": [["Sr", "1a", 0, 0, 0], ["Sr", "4j", 0.2177, 0.3846, 0], ["Mn", "1d", 0.5, 0.5, 0.5], ["Mn", "4k", 0.0985, 0.6942, 0.5], ["O", "1c", 0.5, 0.5, 0], ["O", "4j", 0.0877, 0.6677, 0], ["O", "4k", 0.0981, 0.2136, 0.5], ["O", "4k", 0.2901, 0.5728, 0.5]], "relaxed_in": "r²SCAN+U (U = 1.7 eV on Mn)", "starting_structure": "a measured one from the Crystallography Open Database"}, "ground_state": {"method": "r²SCAN+U", "program": "dft", "energy_above_hull_meV_per_atom": 4, "band_gap_eV": 1.11, "magnetic_order": "antiferromagnetic"}, "run_times": {"this_property": ["HSE06 single point with band energies (46 atoms, 18 k-points, bands at 4 k-points, spin-polarised): 1.7 min on 32 vCPUs (AMD EPYC)."]}}